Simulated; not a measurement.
{"formula": "Na4FeO3", "space_group": "Cc", "property": "refractive index and optical absorption", "method": {"name": "r²SCAN+U by independent particles, moved to HSE06's gap, without excitons, local fields, phonons or spin–orbit coupling", "program": "dft", "known_error": "We have no test on magnets, and in our tests on 54 other crystals with direct gaps over 1.2 eV, it missed the refractive index measured below the gap by 3% on average."}, "notes": ["In a magnet one shift for all transitions is crude, and those within an ion's own shell, which colour many such crystals, are missing.", "The onsets share the error of HSE06's gap. In our tests on 44 magnetic insulators of 3d metals, HSE06 missed the measured gap, mostly an edge of absorption, by 0.7 eV on average, and was usually too wide.", "The remaining notes are on the crystal's structure and ground state.", "In our tests on oxides, the gap in r²SCAN with a U missed measured ones by 0.5 eV on average, and was about as often too wide as too narrow.", "r²SCAN+U can choose the wrong magnetic order, or give one to a crystal that really has none."], "caution": "The crystal's structure or ground state is in some doubt; see the notes after the results.", "values": {"refractive_index_at_long_wavelengths": 1.75, "electronic_permittivity": 3.06, "refractive_index_at_589_nm": 1.84, "refractive_index_at_589_nm_by_polarisation": {"along b": 1.8, "at 38° from a": 1.82, "at 14° from c": 1.88}, "birefringence_at_long_wavelengths": 0.072, "birefringence_at_589_nm": 0.084, "abbe_number": null, "onset_of_direct_absorption_at_1_per_μm_eV": 2.63, "onset_above_band_gap_eV": 0.06, "onset_of_direct_absorption_at_10_per_μm_eV": 3.87, "direct_absorption_at_589_nm_per_μm": 0, "efficiency_of_an_ideal_solar_cell_0.5_μm_thick_by_direct_absorption_percent": 9.7}, "structure": {"cell": {"a": 10.924, "b": 5.774, "c": 8.154, "beta": 113.62}, "sites": [["Na", "4a", 0, 0.1558, 0], ["Na", "4a", 0.0754, 0.2884, 0.6844], ["Na", "4a", 0.174, 0.1604, 0.4002], ["Na", "4a", 0.2698, 0.3377, 0.086], ["Fe", "4a", 0.4032, 0.148, 0.7851], ["O", "4a", 0.0673, 0.4989, 0.9254], ["O", "4a", 0.2331, 0.0105, 0.6881], ["O", "4a", 0.4468, 0.4499, 0.7367]], "relaxed_in": "r²SCAN+U (U = 2.5 eV on Fe)", "starting_structure": "a calculated one from the Materials Project"}, "ground_state": {"method": "r²SCAN+U", "program": "dft", "energy_above_hull_meV_per_atom": 0, "magnetic_order": "antiferromagnetic"}, "notes_on_the_results": {"notes": ["Every transition is moved up by 0.61 eV, which makes the least direct gap 2.58 eV, as in HSE06. That is also its band gap, to within 0.02 eV.", "The transition across r²SCAN+U's least direct gap is weak: its Kane energy 2|p|²/m is 0.29 eV, as a mean over polarisations. The first transition at that point whose mean Kane energy is 1 eV or more lies 1.71 eV higher.", "Some polarisation reaches 1 per μm at 2.58 eV, and at 2.89 eV all of them do, a spread of 0.31 eV. The first polarisation lies nearly perpendicular to the ac plane and the last at 14° from c, 88° apart.", "Up to 10 eV, the mean ε₂, smoothed, has peaks of 1.9 at 4.5 eV, 3.6 at 6.7 eV and 2.7 at 8.2 eV.", "The mean index rises by 0.1180 from 656 to 486 nm, for an Abbe number of 7.1, which doesn't count, since the crystal absorbs at or near those wavelengths.", "Sunlight (AM1.5G) offers 5.4 mA/cm² above the band gap of 2.57 eV, of which a film 500 nm thick on a mirror, with no reflection at its front, absorbs 4.6. With only the radiative loss of a perfect absorber with that gap, a film's efficiency would be 9.7%.", "The remaining notes are on the crystal's structure and ground state.", "The lowest calculated mixture of competing phases rests on the fitted energy of Fe, with which that metal's compounds are usually off by 0.1 eV for each of its atoms, and seldom by over 0.3. Alloys and other metal-rich compounds of Fe are left out in r²SCAN+U, and one of them might lower the mixture."]}, "run_times": {"this_property": ["HSE06 single point with band energies (32 atoms, 18 k-points, bands at 6 k-points, spin-polarised): 2.2 min on 16 vCPUs (AMD EPYC).", "r²SCAN+U single point with independent-particle optics, 2 runs (32 atoms, 120 k-points, spin-polarised): 4.7 min (1 k-point for the optics, 66 empty bands) and 47 min (119 empty bands) on 16 vCPUs (AMD EPYC).", "Together these used 14 vCPU-hours."]}}